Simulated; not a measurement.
{"formula": "Sr2RhAuC", "space_group": "P4/mmm", "property": "orbital make-up of the electronic states", "method": {"name": "r²SCAN, with Löwdin's projections of the states", "program": "our DFT code", "known_error": "In our tests on 61 crystals, our DFT code and VASP agreed within 0.05 eV on a centre and 1 point on a share nine times in ten, but another choice of orbitals often changes a share by 10 to 60% of itself, and typically moves a centre by 0.1 eV, or by 0.3 for an early metal's d and 0.7 for a metal's p."}, "notes": ["Our DFT code projects the states on free atoms' orbitals, made orthogonal by Löwdin's method, and our own script averages over energy, so counts and shares are approximate.", "A shell's centre is the mean energy of the middle 80% of its filled states, over all its element's atoms, and its marks are the means around their 10% and 90% points. Its count includes its share of the bonds, so a formally empty shell has one too.", "Energies are from the Fermi level, and states are counted down to −12 eV, or −17 for C 2p. A shell may have gaps between its marks, so its centre is a mean and needn't be a level. Weight in a distant band can pull a mark far out, and the centre too.", "Densities of states are of both spins, and are converged to about 5%, except beside narrow peaks and in dips. Those at the Fermi level are averaged over about 0.1 eV, so beside a steep edge they take in its tail.", "The rest of the states lies in shells that aren't named, such as most elements' outer s, or in no orbital, as between the atoms. Most metals' empty p shells aren't projected on, so their neighbours' counts and shares take in part of that weight.", "The empty d shell of Sr is projected on for the shares, and not for the counts.", "The d shell of Sr is wide enough to take in part of the neighbours' states, so its weight at the Fermi level can be too high.", "These states are calculated without spin–orbit coupling, which would split Au 5d."], "values": {"filled_shells": {"Rh 4d": {"electrons_per_atom": 8.3, "centre_eV": -2.44, "lower_mark_eV": -5.0, "upper_mark_eV": -1.3}, "Au 5d": {"electrons_per_atom": 9.9, "centre_eV": -4.29, "lower_mark_eV": -4.5, "upper_mark_eV": -4.0}, "C 2p": {"electrons_per_atom": 3.5, "centre_eV": -2.72, "lower_mark_eV": -5.0, "upper_mark_eV": -0.6}}, "states_at_the_fermi_level_per_eV_per_atom": 0.31, "mean_states_per_eV_per_atom_in_ranges_from_the_fermi_level": {"−1.5 to 0 eV": 0.49, "−0.3 to 0 eV": 0.29, "0 to 0.3 eV": 0.37, "0 to 1.5 eV": 0.41}, "shares_at_the_fermi_level_percent": {"Sr 4d": 40, "Rh 4d": 20, "C 2p": 19, "Au 5d": 2, "the rest": 20}, "states_at_the_fermi_level_per_eV_per_atom_of_its_element": {"Sr 4d": 0.31, "Rh 4d": 0.3, "Au 5d": 0.023, "C 2p": 0.29}}, "structure": {"cell": {"a": 5.477, "c": 3.84}, "sites": [["Sr", "2e", 0, 0.5, 0.5], ["Rh", "1a", 0, 0, 0], ["Au", "1c", 0.5, 0.5, 0], ["C", "1b", 0, 0, 0.5]], "relaxed_in": "r²SCAN", "starting_structure": "a calculated one from the Alexandria database"}, "ground_state": {"method": "r²SCAN", "program": "our DFT code", "energy_above_hull_meV_per_atom": 96, "magnetic_order": "none"}, "notes_on_the_results": {"notes": ["Within 1.5 eV of the Fermi level the density of states, per eV and atom and averaged over about 0.1 eV, is highest (0.88) at the lower end of that range. Within 1.5 eV of the Fermi level it is lowest (0.28) at −0.25 eV."]}, "run_times": {"this_property": ["Our DFT code, r²SCAN single point with density of states, 2 runs (5 atoms, 441 k-points, 2,448-point k-mesh for the density of states): 20 to 33 s each on 4 vCPUs.", "Of these, the runs added for the analysis of the shells (methods run: r²SCAN) used 80 vCPU-seconds.", "Of these, the runs added for the analysis of the Fermi level (methods run: r²SCAN) used 2.2 vCPU-minutes.", "A calculation may also rest on runs that weren't added for it."]}}